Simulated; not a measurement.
{"formula": "Th3MoN6", "space_group": "Cmc2_1", "property": "band gap", "method": {"name": "HSE06, without phonons or spin–orbit coupling, but for the values that name the coupling", "program": "dft", "known_error": "In our tests on 150 semiconductors to which it gave 1 to 4 eV, HSE06 missed the measured gap by 0.3 eV on average, and was up to about 1 eV too narrow in ionic ones."}, "notes": ["HSE06's band edges were sought on its k-mesh, at points where the ground state's bands lie at or near their edges, and where its own levels pointed to a narrower gap. So a place that symmetry doesn't fix is usually taken from those bands, and is only rough.", "The change that spin–orbit coupling makes to the gap is from HSE06 made self-consistent with it.", "Coordinates of k are in the reciprocal axes of the conventional cell."], "structure": {"cell": {"a": 9.407, "b": 11.935, "c": 5.736}, "sites": [["Th", "4a", 0, 0.1018, 0], ["Th", "8b", 0.2001, 0.3956, 0.0258], ["Mo", "4a", 0, 0.3054, 0.5679], ["N", "4a", 0, 0.2899, 0.239], ["N", "4a", 0, 0.4494, 0.6855], ["N", "8b", 0.1511, 0.2411, 0.7251], ["N", "8b", 0.1594, 0.008, 0.267]], "relaxed_in": "r²SCAN", "starting_structure": "a calculated one from the Open Quantum Materials Database"}, "values": {"band_gap_eV": 3.08, "gap_type": "indirect", "valence_top_at": "near k = (0.67, 0, 0)", "conduction_bottom_at": "near k = (0, 0, 0.27)", "least_direct_gap_eV": 3.27, "least_direct_gap_at": "Γ", "band_gap_with_spin_orbit_eV": 3.04, "least_direct_gap_with_spin_orbit_eV": 3.23}, "ground_state": {"method": "r²SCAN", "program": "dft", "energy_above_hull_meV_per_atom": 0, "band_gap_eV": 2.47, "band_gap_with_spin_orbit_eV": 2.43, "magnetic_order": "none"}, "run_times": {"this_property": ["HSE06 single point with band energies, 2 runs (20 atoms): 32 s (3×3×3 k-mesh, bands at 1 k-point) and 53 s (36 k-points, bands at 5 k-points) on 16 vCPUs (Intel Xeon).", "HSE06+SOC single point with band energies (20 atoms, 3×3×3 k-mesh, bands at 1 k-point): 6.8 min on 32 vCPUs (Intel Xeon).", "Together these used 4.0 vCPU-hours."]}}